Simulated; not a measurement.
{"formula": "GdPS", "space_group": "Pnma", "property": "effective masses", "method": {"name": "r²SCAN without spin–orbit coupling or phonons, as the bare bands' conductivity masses, averaged over each edge's carriers at 300 K", "program": "The DFT code and BoltzTraP2 26.3.1", "known_error": "We have no test on magnets, whose masses depend strongly on the functional."}, "notes": ["A carrier's mass is the harmonic mean over directions.", "The distance to the next band is the least at one k-point, among the states within 0.1 eV of the edge.", "Spin–orbit coupling on its heavy atoms can change the masses markedly.", "The moments are held in their order, which a real crystal may have lost at 300 K. Another order, even of nearly the same energy, can halve or double a heavy mass.", "The remaining notes are on the crystal's structure and ground state.", "r²SCAN can choose the wrong magnetic order, or give one to a crystal that really has none."], "caution": "Some of these results are doubtful; see the notes after them.", "structure": {"cell": {"a": 5.442, "b": 5.391, "c": 16.828}, "sites": [["Gd", "4c", 0.0133, 0.25, 0.1475], ["Gd", "4c", 0.4852, 0.25, 0.8621], ["P", "8d", 0.2011, 0.5408, 0.9971], ["S", "4c", 0.0096, 0.25, 0.317], ["S", "4c", 0.4865, 0.25, 0.6889]], "relaxed_in": "r²SCAN", "starting_structure": "a measured one from the Crystallography Open Database"}, "values": {"electron_mass_mₑ": 0.37, "electron_masses_by_direction_mₑ": {"along a": 0.16, "along b": 0.67, "along c": 14}, "electron_density_of_states_mass_mₑ": 1.2, "effective_density_of_conduction_states_at_300_K_per_cm3": 3.4e+19, "distance_to_the_next_conduction_band_of_its_spin_eV": 0.0, "hole_mass_mₑ": 2.0, "hole_masses_by_direction_mₑ": {"along b": 1.8, "along a": 1.8, "along c": 2.4}, "hole_density_of_states_mass_mₑ": 2.9, "effective_density_of_valence_states_at_300_K_per_cm3": 1.2e+20, "distance_to_the_next_valence_band_of_its_spin_eV": 0.0}, "ground_state": {"method": "r²SCAN", "program": "dft", "energy_above_hull_meV_per_atom": 0, "magnetic_order": "antiferromagnetic"}, "notes_on_the_results": {"notes": ["Two bands of one spin meet at the conduction bottom.", "The magnetic cell is twice as large as the crystal's primitive cell. That folds the bands, so the next band can be the same one, brought from another wavevector.", "The remaining notes are on the crystal's structure and ground state.", "Learned potentials relaxed some other structures of this formula and put them higher, and DFT didn't calculate them, so one may still be lower.", "At its size, the gap in r²SCAN is typically 20 to 40% too narrow, by our tests, and can be under half the real one."]}, "run_times": {"this_property": ["r²SCAN single point with band energies, 9 runs (48 atoms, 48 k-points, spin-polarised): from 67 s (bands at 1 k-point) to 11 min (bands at 263 k-points) on 16 vCPUs (AMD EPYC), summing to 61 min.", "BoltzTraP2, band interpolation and Boltzmann transport (48 atoms, 12 bands, 787 irreducible k-points): 22 s on 4 vCPUs (AMD EPYC).", "Together these used 16 vCPU-hours."]}}